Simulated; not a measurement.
{"formula": "Mn3TiP6Te2O24", "space_group": "R3", "property": "orbital make-up of the electronic states", "method": {"name": "r²SCAN+U (U = 1.7 eV on Mn and 1.4 eV on Ti), with Löwdin's projections of the states", "program": "our DFT code", "known_error": "In our tests on eleven compounds of Cr to Ni, VASP's U, which acts on other orbitals than our DFT code's, gave the d states 1 to 9 points more of the valence edge, in one made the lowest empty state another band's, and moved the d states' centre up by up to 0.4 eV and the anion's p down by up to 0.6 in the five where those were compared, while another choice of orbitals often changes a share by 10 to 60% of itself."}, "notes": ["Our DFT code projects the states on free atoms' orbitals, made orthogonal by Löwdin's method, and our own script averages over energy, so counts and shares are approximate.", "A shell's centre is the mean energy of the middle 80% of its filled states, over all its element's atoms, and its marks are the means around their 10% and 90% points. Its count includes its share of the bonds, so a formally empty shell has one too.", "What a shell has below the lowest energy that is counted, as in the 2s bands of N, O and F, is left out, so its count can be short.", "Energies are from the valence-band top, and states are counted down to −12 eV, or −17 for Te 5s. A shell may have gaps between its marks, so its centre is a mean and needn't be a level. Weight in a distant band can pull a mark far out, and the centre too.", "The U lowers the filled states of the shell that it acts on and raises the empty ones, so these figures depend on its size.", "The shares of the highest filled and the lowest empty state are means over any states that are degenerate with them. Those within 0.3 eV can differ, since a flatter band nearby can outweigh that state.", "The rest of the states lies in shells that aren't named, such as most elements' outer s, or in no orbital, as between the atoms. Most metals' empty p shells aren't projected on, so their neighbours' counts and shares take in part of that weight.", "These states are calculated without spin–orbit coupling, which would split Te 5p.", "The remaining notes are on the crystal's structure and ground state.", "In our tests on oxides of divalent Mn or Ni, the gap in r²SCAN with a U was mostly too narrow, by up to 1.8 eV.", "With spin–orbit coupling a gap in r²SCAN+U is usually too narrow, so it needn't be nearer the real one than the gap without.", "r²SCAN+U can choose the wrong magnetic order, or give one to a crystal that really has none."], "caution": "The crystal's structure or ground state is in some doubt; see the notes after the results.", "values": {"filled_shells": {"Mn 3d": {"electrons_per_atom": 5.1, "centre_eV": -1.85, "lower_mark_eV": -4.9, "upper_mark_eV": -0.1}, "Ti 3d": {"electrons_per_atom": 1.9, "centre_eV": -5.12, "lower_mark_eV": -8.2, "upper_mark_eV": -2.2}, "P 3p": {"electrons_per_atom": 1.0, "centre_eV": -5.99, "lower_mark_eV": -8.0, "upper_mark_eV": -3.2}, "Te 5s": {"electrons_per_atom": 1.6, "centre_eV": -10.39, "lower_mark_eV": -13.5, "upper_mark_eV": -2.9}, "Te 5p": {"electrons_per_atom": 1.8, "centre_eV": -6.72, "lower_mark_eV": -9.6, "upper_mark_eV": -3.0}, "O 2p": {"electrons_per_atom": 5.0, "centre_eV": -4.02, "lower_mark_eV": -7.6, "upper_mark_eV": -1.6}}, "shares_within_0.3_eV_of_the_valence_band_top_percent": {"Mn 3d": 56, "O 2p": 38, "Te 5p": 1, "P 3p": 1, "the rest": 4}, "shares_within_0.3_eV_of_the_conduction_band_bottom_percent": {"Te 5p": 40, "Ti 3d": 32, "O 2p": 19, "P 3p": 1, "the rest": 7}, "shares_of_the_highest_filled_state_percent": {"Mn 3d": 56, "O 2p": 39, "P 3p": 1, "the rest": 4}, "shares_of_the_lowest_empty_state_percent": {"Te 5p": 49, "Ti 3d": 23, "O 2p": 20, "P 3p": 1, "Mn 3d": 1, "the rest": 8}, "other_spins_edge_below_the_valence_band_top_eV": 0.05, "other_spins_edge_above_the_conduction_band_bottom_eV": 0.0, "top_and_bottom_have_opposite_spins": true}, "structure": {"cell": {"a": 8.795, "c": 21.819}, "sites": [["Mn", "3a", 0, 0, 0], ["Mn", "3a", 0, 0, 0.1808], ["Mn", "3a", 0, 0, 0.4913], ["Ti", "3a", 0, 0, 0.6821], ["P", "9b", 0.0264, 0.6681, 0.7417], ["P", "9b", 0.0396, 0.3716, 0.2451], ["Te", "3a", 0, 0, 0.3471], ["Te", "3a", 0, 0, 0.8566], ["O", "9b", 0.0089, 0.8393, 0.4091], ["O", "9b", 0.0266, 0.7935, 0.0169], ["O", "9b", 0.0126, 0.1894, 0.2552], ["O", "9b", 0.0218, 0.1958, 0.6322], ["O", "9b", 0.1194, 0.676, 0.8003], ["O", "9b", 0.1085, 0.4511, 0.1837], ["O", "9b", 0.1633, 0.6697, 0.4047], ["O", "9b", 0.1743, 0.4919, 0.5795]], "relaxed_in": "r²SCAN+U (U = 1.7 eV on Mn and 1.4 eV on Ti)", "starting_structure": "a calculated one from the Materials Project"}, "ground_state": {"method": "r²SCAN+U", "program": "our DFT code", "energy_above_hull_meV_per_atom": 103, "magnetic_order": "ferrimagnetic", "kind_of_order_is_decided_in_this_method": false}, "notes_on_the_results": {"notes": ["The remaining notes are on the crystal's structure and ground state.", "The magnetic order is undecided, since the lowest states are too close to rank with confidence.", "The gap depends on the order: in r²SCAN+U and on the same k-points, another state, with opposed spins and no net moment, has a gap that is 0.09 eV narrower.", "The ground state's band edges weren't searched for again with spin–orbit coupling, so its gap with that may be too wide."]}, "run_times": {"this_property": ["Our DFT code, r²SCAN+U single point with density of states (36 atoms, 4×4×4 k-mesh, 8×8×8 k-mesh for the density of states, spin-polarised): 3.1 min on 16 vCPUs (AMD EPYC)."]}}